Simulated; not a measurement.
{"formula": "Na4Pa3NbN8", "space_group": "R-3m", "property": "relaxed structure and formation energy", "method": {"name": "r²SCAN", "program": "dft", "known_error": "On compounds of Pa to Cm in our tests, with or without rVV10, it missed over 50 measured formation enthalpies by 0.07 to 0.08 eV per atom and 147 volumes by 2.2% on average. Its competing phases and elements may have used any of our builds. Put on one zero, their energies agreed within 0.13 meV per atom in nine of ten, but about one magnetic run in fifty ended in another state."}, "notes": ["A learned potential took the relaxation's first steps, and DFT finished it. No distortion of lower symmetry was looked for, except any that an order of spins or orbitals brings, so the crystal may be unstable against one.", "The values with spin–orbit coupling rest on a further run, with no atom moved. All the others leave it out. With Pa to Cm we haven't tested the coupling's effect on the formation energy against measurement, and it can differ much between functionals and between programs.", "The hull is built from a list of measured and predicted phases of these elements, in the same method. Most of those were relaxed by a learned potential and then loosely by DFT, which in a few left the potential's cell as it was.", "In our tests the cohesive energies of 22 transition metals missed by 0.4 eV per atom on average, and a compound carries its elements' errors in proportion.", "In our tests the cohesive energies of Th to Cm missed by up to 1 eV per atom.", "A label such as Na1 counts that element's sites, in the structure's order.", "The formation energy is relative to bcc Na, tetragonal Pa, bcc Nb and N₂ molecules.", "Our list of phases has no other structure of this formula, so none was compared.", "Few compounds of Pa have been made, so a missing competing phase is likelier than usual.", "Protactinium has no stable isotope, so this crystal is radioactive.", "The gap in r²SCAN is typically 20 to 30% too narrow, by our tests.", "With spin–orbit coupling a gap in r²SCAN is usually too narrow, so it needn't be nearer the real one than the gap without."], "caution": "Some of these results are doubtful; see the notes after them.", "values": {"formation_energy_eV_per_atom": -1.284, "energy_above_hull_meV_per_atom": 41, "cohesive_energy_eV_per_atom": 5.55, "band_gap_eV": 1.71, "density_g_per_cm3": 7.03, "volume_Å3_per_atom": 14.61, "magnetic_order": "none", "formation_energy_with_spin_orbit_eV_per_atom": -1.304, "band_gap_with_spin_orbit_eV": 1.29, "dimensions_of_bonding": 3, "is_polar": false, "nearest_neighbours_Å": {"Nb–N": 2.18, "Pa–N": 2.27, "Na–N": 2.63}, "neighbours": {"Na1": "6 N at 2.74 Å [NaN₆ octahedron, angles 83 to 97°]", "Na2": "6 N (4 at 2.63 and 2 at 2.65 Å) [NaN₆ octahedron, angles 78 to 102°]", "Pa": "6 N (2 at 2.27 and 4 at 2.30 Å), 6 Na at 3.46 Å, 4 Pa at 3.46 Å and 2 Nb at 3.46 Å [PaN₆ octahedron, angles 76 to 104°]", "Nb": "6 N at 2.18 Å, 6 Na at 3.46 Å and 6 Pa at 3.46 Å [NbN₆ octahedron, angles 82 to 98°]", "N1": "3 Pa at 2.27 Å and 3 Na at 2.65 Å", "N2": "1 Nb at 2.18 Å, 2 Pa at 2.30 Å and 3 Na (2 at 2.63 and 1 at 2.74 Å)"}, "shortest_distances_of_other_pairs_Å": {"Na–Na": 3.46}, "lowest_mixture_of_other_formulas": [{"formula": "NaPaN2", "space_group": "R-3m", "share_of_atoms": 0.75, "formation_energy_eV_per_atom": -1.435, "structure_is_from": "OQMD"}, {"formula": "NaNbN2", "space_group": "P2/c", "share_of_atoms": 0.25, "formation_energy_eV_per_atom": -0.998, "structure_is_from": "our own calculations"}], "energy_above_that_mixture_meV_per_atom": 41}, "structure": {"cell": {"a": 6.916, "c": 16.926}, "sites": [["Na", "3a", 0, 0, 0], ["Na", "9e", 0.5, 0, 0], ["Pa", "9d", 0.5, 0, 0.5], ["Nb", "3b", 0, 0, 0.5], ["N", "6c", 0, 0, 0.23], ["N", "18h", 0.1588, 0.8412, 0.5623]], "relaxed_in": "r²SCAN", "before_relaxation": {"source": "a calculated one from the Alexandria database", "space_group": "R-3m", "cell": {"a": 6.95, "c": 17.09}, "sites": [["Na", "3a", 0, 0, 0], ["Na", "9e", 0.5, 0, 0], ["Pa", "9d", 0.5, 0, 0.5], ["Nb", "3b", 0, 0, 0.5], ["N", "6c", 0, 0, 0.2292], ["N", "18h", 0.1598, 0.8402, 0.562]]}}, "notes_on_the_results": {"notes": ["Through its 6 N, Na1 shares edges with 6 Na and 6 Pa, and corners with 6 Nb. Through its 6 N, Na2 shares edges with 6 Na, 4 Pa and 2 Nb, and corners with 6 Pa. Through its 6 N, Pa shares edges with 6 Na, 4 Pa and 2 Nb, and corners with 6 Na. Through its 6 N, Nb shares edges with 6 Na and 6 Pa, and corners with 6 Na.", "No moments survive from a start with parallel spins.", "Whether the band gap is direct is left open, since the calculated cell is nearly 4 copies of a smaller one, whose bands it folds together."]}, "run_times": {"relaxation_and_ground_state": ["The learned potential PET-MAD, first guess at the structure, which DFT may not use (16 atoms): 11 s on 4 vCPUs (AMD EPYC).", "r²SCAN single point, 3 runs (16 atoms): from 11 s (3×3×3 k-mesh) to 31 s (6×6×6 k-mesh) on 4 vCPUs (Intel Xeon), summing to 69 s.", "r²SCAN relaxation (16 atoms, 50 k-points, 6 steps): 21 s on 4 vCPUs (Intel Xeon).", "r²SCAN single point with band energies, 2 runs (16 atoms, 50 k-points): 20 s (bands at 22 k-points) and 26 s (bands at 32 k-points) on 4 vCPUs (Intel Xeon).", "r²SCAN+SOC single point with band energies, 2 runs (16 atoms, 3×3×3 k-mesh): 9 s (bands at 9 k-points) and 12 s (with a search for the band edges over many further k-points) on 16 vCPUs (Intel Xeon).", "Together these used 15 vCPU-minutes."]}}